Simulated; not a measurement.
{"formula": "C6H5Cu2N5", "space_group": "P2_1/c", "property": "point defect", "of": {"defect": "N vacancy", "site": ["N", "4e", 0.3568, 0.6671, 0.8827]}, "method": {"name": "DD-RSH-CAM supercell at one k-point, with the atoms held where r²SCAN+rVV10 left them after a search in PBEsol, and corrected for its size", "program": "VASP 6.6.1, with our DFT code for the band gap and the permittivities, and pydefect 0.10.1 for the correction", "known_error": "Seven anion vacancies' levels were 0.2 eV from measured ones on average."}, "notes": ["Only the nearest neighbours are listed, so longer bonds may be left out.", "The remaining notes are on the crystal's structure and ground state.", "The gap in r²SCAN+rVV10 is typically 20 to 30% too narrow, by our tests."], "caution": "Some of these results are doubtful; see the notes after them.", "structure": {"cell": {"a": 7.113, "b": 14.735, "c": 7.484, "beta": 92.36}, "sites": [["Cu", "4e", 0.0194, 0.0655, 0.0911], ["Cu", "4e", 0.4738, 0.0586, 0.6077], ["C", "4e", 0.0729, 0.7432, 0.9536], ["C", "4e", 0.1616, 0.0416, 0.8727], ["C", "4e", 0.1812, 0.6637, 0.935], ["C", "4e", 0.3242, 0.6731, 0.3616], ["C", "4e", 0.3388, 0.0466, 0.372], ["C", "4e", 0.4298, 0.7493, 0.8457], ["N", "4e", 0.1051, 0.239, 0.4923], ["N", "4e", 0.1456, 0.6749, 0.4137], ["N", "4e", 0.2089, 0.068, 0.2793], ["N", "4e", 0.2876, 0.0591, 0.7822], ["N", "4e", 0.3568, 0.6671, 0.8827], ["H", "4e", 0.1224, 0.5977, 0.9645], ["H", "4e", 0.1507, 0.1802, 0.4384], ["H", "4e", 0.1654, 0.2025, 0.9527], ["H", "4e", 0.382, 0.607, 0.3317], ["H", "4e", 0.4262, 0.2484, 0.1958]], "relaxed_in": "r²SCAN+rVV10", "starting_structure": "a measured one from the Crystallography Open Database"}, "values": {"host_band_gap_eV": 4.88, "stable_charges": [1, 0, -1], "transition_levels": [{"charges": "+1/0", "above_valence_band_eV": 1.13, "below_conduction_band_eV": 3.75}, {"charges": "0/-1", "above_valence_band_eV": 3.61, "below_conduction_band_eV": 1.28}]}, "ground_state": {"method": "r²SCAN+rVV10", "program": "our DFT code", "energy_above_hull_meV_per_atom": 219, "magnetic_order": "none"}, "notes_on_the_results": {"notes": ["Charges from +3 to −1 were calculated, in a supercell of 144 atoms whose images lie 10.1 Å apart. There, at one mean-value k-point, away from Γ, VASP relaxed 16 defect structures with PBEsol, and then, with r²SCAN+rVV10, the best at each charge that the defect held. A relaxation stops, often at its first step in the second functional, once it is predicted to gain under 4 meV more in the first or 8 meV in the second, and that gain is counted. One that runs out of steps may have up to 50 meV left. The size correction (after Kumagai and Oba) uses a static permittivity of 3.9 to 5.3 by axis. Of three sites it is on the one that is lowest at a charge of +1, by 0.26 and 1.13 eV in PBEsol. Its other charges were started only there, and on another site its levels may differ. Of the five sites that N has, only three were calculated.", "VASP then ran DD-RSH-CAM on three of the defect's structures and on the perfect cell, with the atoms held. Those are the states that were stable in r²SCAN or might become so, and the hybrid hasn't tested any other charge. The valence-band top is the perfect cell's highest level, moved by r²SCAN's step from its k-point to the true top, and the gap of 4.9 eV is DD-RSH-CAM's by our DFT code. DD-RSH-CAM's share of exact exchange falls from 100% at short range to 25% at long range, which is the inverse of the crystal's electronic permittivity, and is half way between at 0.4 Å. In our tests DD-RSH-CAM gives Cu₂O its measured gap, but makes those of CuCl, CuBr and CuI 0.5 to 0.8 eV too wide.", "As the Fermi level rises through the gap, the defect's charge goes from +1 to 0, then −1. (+1/0) lies 1.13 eV above the valence-band top and 3.75 eV below the conduction-band bottom. (0/−1) lies 3.61 eV above the valence-band top and 1.28 eV below the conduction-band bottom.", "Counting from the valence-band top, the study from r²SCAN+rVV10's energies, in HSE06's gap of 3.0 eV, has (+1/0) at 0.34 eV; (0/−1) at 2.17 eV. That puts (+1/0) 2.66 eV and (0/−1) 0.83 eV below HSE06's conduction-band bottom. Not all of that study's levels are settled.", "At a charge of +1, one H atom nearby moves 1.3 Å towards the site, and then has 1 C at 1.08 Å, and two C have formed a bond of 1.37 Å. At a charge of 0, with one unpaired electron and 82% of the atoms' spin on three C and one N, one H atom nearby moves 1.2 Å towards the site, and then has 1 C at 1.08 Å, and two C have formed a bond of 1.38 Å. At a charge of −1, one H atom nearby moves 1.0 Å towards the site, and then has 1 C at 1.09 Å, while 3 other H atoms move 0.5 to 0.6 Å towards the site, and two C have formed a bond of 1.42 Å.", "At a charge of +1, DD-RSH-CAM leaves a force of 1.7 eV/Å, net of any in the perfect cell, on an atom, so that state might gain up to some tenths of an eV by relaxing.", "The remaining notes are on the crystal's structure and ground state.", "Its volume ends 7% smaller and its cell's c ends 7% shorter than in the measured structure from which it began."]}, "run_times": {"this_property": ["Our DFT code, r²SCAN DFPT permittivity and Born charges with their ground state (72 atoms, 24 k-points, further k-points of its own for the field's response): 2.4 min on 16 vCPUs (Intel Xeon).", "Our DFT code, RPA@r²SCAN dielectric matrix at one q-point with its ground state (72 atoms, 2 k-points, 3,269 empty bands, 100 eV screening cutoff): 14 min on 16 vCPUs (Intel Xeon).", "Our DFT code, DD-RSH-CAM single point (72 atoms, 12 k-points): 3.1 min on 32 vCPUs (AMD EPYC).", "Our DFT code, DD-RSH-CAM's screened stand-in single point with band energies (72 atoms, 12 k-points, bands at 3 k-points): 4.6 min on 32 vCPUs (AMD EPYC).", "Our DFT code, r²SCAN single point, 2 runs (72 atoms): 12 s (12 k-points) and 21 s (48 k-points) on 16 vCPUs (AMD EPYC).", "Our DFT code, r²SCAN single point with band energies, 4 runs (72 atoms): from 20 s (12 k-points, bands at 29 k-points) to 31 s (12 k-points, bands at 40 k-points) on 16 vCPUs, summing to 1.8 min.", "Our DFT code, HSE06 single point with band energies (72 atoms, 12 k-points, bands at 2 k-points): 4.9 min on 32 vCPUs (Intel Xeon).", "Our DFT code, r²SCAN DFPT Γ-point phonons, permittivity and Born charges with their ground state (72 atoms, 24 k-points, further k-points of its own for the field's response): 14 min on 16 vCPUs (Intel Xeon).", "pydefect, finite-size charge corrections, 17 runs: 2 to 4 s each on 4 vCPUs, summing to 45 s.", "Its runs, timed or not, include those on the perfect crystal, and the semilocal search for the defect's structures."]}}